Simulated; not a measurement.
{"material": "TiAl₂ on AlN(000-1)", "family": "contacts to nitride semiconductors", "design": {"semiconductor": "AlN", "face": "(000-1)", "contact": "TiAl2"}, "name": "TiAl₂ on AlN(000-1)", "semiconductor": "AlN", "semiconductor_face": "(000-1)", "contact": "TiAl2", "contact_structure": "relaxed from COD 1528043", "contact_space_group": "Cmmm", "spin": "none, so any magnetic order is left out", "terminating_element": null, "segregated_element": null, "method": "Periodic cells of alternating semiconductor and contact, each with two interfaces and its own orientation of the contact, which takes the strain. The learned potential PET-MAD chose each cell's endings and arrangement. Our DFT code then relaxed all but the semiconductor's middle in r²SCAN (PAW, 480 eV). A barrier joins r²SCAN's Fermi level to the bulk's HSE06 band edges through the electrostatic potential in that middle, with spin–orbit coupling in the valence edge. It is the named face's, and the interface energy is the mean of that face's and the opposite one's. The interface energy is against the bulk semiconductor and the strained contact, whose strain energy is the learned potential's, at the chemical potentials given, which are in the middle of any range that is left free, and against the pure element for any added atoms. That with no reservoir has each cell at the potentials that favour it least, of those that the two crystals allow. A relaxation has settled once its forces are under 0.12 eV/Å and the next step promises under 0.03 eV, or once they are under 0.35 eV/Å and two steps have gained under 0.03 eV.", "check_against_measurements": {"summary": "This method failed its comparison with measurements on such contacts. Against published electron barriers of 13 contacts on GaN and AlN, it was 1.16 eV off (root mean square), though studies of n-type and p-type layers differ by more than that among themselves. Within one study, the difference between two contacts was 1.00 eV off, which is worse than the 0.42 eV of predicting none. AlGaN₂, BN, most compounds and interface energies are unchecked. That comparison came before the search was made to favour stoichiometric faces, and a rerun of most of its cases was still worse than predicting none. The calculated gaps of GaN and AlN are 3.15 and 5.61 eV, against a measured 3.43 (Liu et al., MRS Proceedings) and 6.02 (Physical Review B 82, 075208, 2010). So these values are this method's, and aren't known to be a real contact's.", "properties": {}}, "notes": ["on this polar face the barrier is rough, as the potential's slope in the semiconductor's middle is followed in a straight line to the face", "every interface is clean and at 0 K; the search lets the outer 3 to 4 Å of each crystal mix, which for a reactive metal can take up most or all of the contact, as that may be only 11 Å thick", "the search is short and can miss the lowest arrangement, and the barriers have no image lowering or band bending", "the k-mesh is shifted to leave out the zone's centre, so states at a band's very edge aren't sampled; a negative barrier means that the Fermi level lies in the band, and its size is rough", "VASP supplied the band edges' small steps from the k-mesh to the true extrema, and the spin–orbit shift", "in choosing the cells, any more or less N than a stoichiometric face has was priced at whichever end of the semiconductor's range of chemical potentials favours it least", "the search could add or remove outer atoms, so the element that meets the contact needn't be the one that usually ends this face"], "electron_barrier_eV": 1.74, "hole_barrier_eV": 3.86, "hse06_band_gap_eV": 5.61, "interface_energy_J_per_m2": 1.76, "interface_energy_with_no_reservoir_J_per_m2": 2.01, "values_are": "means over the cells", "cells_without_a_result": 0, "barrier_standard_error_eV": 0.19, "barrier_standard_error_is": "from the 0.27 eV by which such a contact's cells usually scatter", "chemical_potentials_against_the_elements_eV": {"Al": -0.36, "N": -2.91, "Ti": -0.71}, "cells": [{"contact_face": "(010)", "contact_strains_percent": [0.3, -4.0], "area_angstrom2": 75.2, "formula": "Al135N81Ti25", "electron_barrier_eV": 1.77, "hole_barrier_eV": 3.84, "interface_energy_J_per_m2": 1.78, "rough_electron_barrier_at_the_opposite_face_eV": 2.62, "k_mesh": [6, 2, 1], "largest_force_eV_per_angstrom": 0.029, "relaxation_settled": true, "thickest_mixed_layer_angstrom": 0.0, "contact_atoms": 79, "contact_atoms_over_3.6_angstrom_from_the_semiconductors": 60, "structure_from_the_learned_potential": {"lattice_angstrom": [[4.659, 2.69, 0.0], [-9.318, 10.759, 0.0], [-6.294, 3.34, 39.113]], "species": ["Al", "Al", "Al", "Al", "Al", "Al", "Al", "Al", "Al", "Al", "Ti", "Ti", "Ti", "Ti", "Al", "Ti", "Al", "Al", "Al", "Al", "Al", "Al", "Al", "Al", "Al", "Al", "Al", "Al", "Al", "N", "N", "N", "N", "N", "N", "N", "N", "N", "Al", "Al", "Al", "Al", "Al", "Al", "Al", "Al", "Al", "N", "N", "N", "N", "N", "N", "N", "N", "N", "Al", "Al", "Al", "Al", "Al", "Al", "Al", "Al", "Al", "N", "N", "N", "N", "N", "N", "N", "N", "N", "Al", "Al", "Al", "Al", "Al", "Al", "Al", "Al", "Al", "N", "N", "N", "N", "N", "N", "N", "N", "N", "Al", "Al", "Al", "Al", "Al", "Al", "Al", "Al", "Al", "N", "N", "N", "N", "N", "N", "N", "N", "N", "Al", "Al", "Al", "Al", "Al", "Al", "Al", "Al", "Al", "N", "N", "N", "N", "N", "N", "N", "N", "N", "Al", "Al", "Al", "Al", "Al", "Al", "Al", "Al", "Al", "N", "N", "N", "N", "N", "N", "N", "N", "N", "Al", "Al", "Al", "Al", "Al", "Al", "Al", "Al", "Al", "N", "N", "N", "N", "N", "N", "N", "N", "N", "Al", "Al", "Al", "Al", "Al", "Al", "Al", "Al", "Al", "N", "N", "N", "N", "N", "N", "N", "N", "N", "Al", "Al", "Al", "Al", "Al", "Al", "Al", "Al", "Al", "Ti", "Ti", "Ti", "Ti", "Ti", "Al", "Al", "Al", "Al", "Al", "Al", "Al", "Al", "Al", "Al", "Ti", "Ti", "Ti", "Ti", "Ti", "Al", "Al", "Al", "Al", "Al", "Al", "Al", "Al", "Al", "Al", "Ti", "Ti", "Ti", "Ti", "Ti", "Al", "Al", "Al", "Al", "Al", "Al", "Al", "Al", "Al", "Al", "Ti", "Ti", "Ti", "Ti", "Ti"], "cartesian_positions_angstrom": [[-9.096, 10.704, -14.691], [-3.046, 10.981, -14.68], [-1.658, 8.546, -14.672], [-2.531, 4.811, -14.672], [-1.195, 2.361, -14.662], [-0.204, 6.163, -14.663], [-5.351, 9.64, -14.671], [1.152, 3.716, -14.659], [-6.749, 12.068, -14.662], [-3.971, 7.212, -14.648], [0.656, 1.755, -12.807], [-5.917, 7.761, -12.805], [-2.004, 6.621, -12.707], [1.628, 5.71, -12.707], [-7.169, 10.208, -12.722], [-4.839, 11.55, -12.684], [-4.423, 5.41, -12.675], [-0.63, 4.222, -12.678], [2.926, 3.169, -12.564], [-3.556, 9.019, -12.566], [-0.002, 0.036, -10.317], [-3.073, 10.736, -10.314], [-1.554, 8.16, -10.289], [-1.472, 2.642, -10.287], [-3.118, 5.37, -10.286], [-0.012, 5.373, -10.289], [-6.235, 10.744, -10.238], [1.545, 2.724, -10.219], [-4.632, 8.043, -10.217], [-4.652, 11.658, -9.78], [-1.567, 6.315, -9.762], [1.581, 6.243, -9.762], [1.541, 0.908, -9.655], [-6.207, 8.947, -9.654], [3.119, 3.576, -9.614], [-3.107, 8.979, -9.611], [-4.643, 6.26, -9.61], [-0.004, 3.607, -9.61], [-4.653, 11.659, -7.775], [-1.558, 6.293, -7.776], [1.565, 6.264, -7.776], [1.543, 0.901, -7.734], [-6.212, 8.956, -7.733], [3.109, 3.582, -7.716], [-3.108, 8.971, -7.714], [-4.657, 6.268, -7.716], [-0.005, 3.592, -7.716], [-3.087, 5.366, -7.203], [-0.002, 5.402, -7.203], [-6.204, 10.764, -7.205], [-3.115, 10.77, -7.176], [-4.655, 13.435, -7.176], [-1.559, 2.69, -7.168], [-1.556, 8.063, -7.167], [1.549, 2.689, -7.16], [-4.661, 8.065, -7.16], [-6.208, 10.761, -5.271], [-4.658, 8.069, -5.253], [-3.11, 10.764, -5.26], [-3.098, 5.373, -5.272], [-1.552, 8.064, -5.257], [-1.556, 2.692, -5.257], [-0.001, 5.389, -5.273], [0.003, -0.006, -5.26], [1.553, 2.69, -5.253], [1.555, 0.892, -4.692], [-6.214, 8.968, -4.692], [-4.662, 11.654, -4.685], [-4.653, 6.27, -4.694], [-3.104, 8.968, -4.689], [-3.109, 3.586, -4.689], [-1.554, 6.272, -4.689], [3.11, 3.586, -4.689], [-0.002, 3.594, -4.694], [1.553, 0.897, -2.781], [-6.212, 8.966, -2.781], [-4.659, 11.656, -2.781], [-4.659, 6.276, -2.781], [-3.106, 8.966, -2.781], [-3.106, 3.586, -2.781], [-1.553, 6.276, -2.781], [3.106, 3.586, -2.781], [0.0, 3.586, -2.781], [-6.212, 10.759, -2.193], [-4.659, 8.069, -2.193], [-3.106, 10.759, -2.193], [-3.106, 5.38, -2.193], [-1.553, 8.069, -2.193], [-1.553, 2.69, -2.193], [0.0, 5.38, -2.193], [0.0, 0.0, -2.193], [1.553, 2.69, -2.193], [-6.212, 10.759, -0.294], [-4.659, 8.069, -0.294], [-3.106, 10.759, -0.294], [-3.106, 5.38, -0.294], [-1.553, 8.069, -0.294], [-1.553, 2.69, -0.294], [0.0, 5.38, -0.294], [0.0, 0.0, -0.294], [1.553, 2.69, -0.294], [1.553, 0.897, 0.294], [-6.212, 8.966, 0.294], [-4.659, 11.656, 0.294], [-4.659, 6.276, 0.294], [-3.106, 8.966, 0.294], [-3.106, 3.586, 0.294], [-1.553, 6.276, 0.294], [3.106, 3.586, 0.294], [0.0, 3.586, 0.294], [1.553, 0.897, 2.193], [-6.212, 8.966, 2.193], [-4.659, 11.656, 2.193], [-4.659, 6.276, 2.193], [-3.106, 8.966, 2.193], [-3.106, 3.586, 2.193], [-1.553, 6.276, 2.193], [3.106, 3.586, 2.193], [0.0, 3.586, 2.193], [-6.212, 10.759, 2.781], [-4.659, 8.069, 2.781], [-3.106, 10.759, 2.781], [-3.106, 5.38, 2.781], [-1.553, 8.069, 2.781], [-1.553, 2.69, 2.781], [0.0, 5.38, 2.781], [0.0, 0.0, 2.781], [1.553, 2.69, 2.781], [-6.213, 10.762, 4.669], [-4.657, 8.07, 4.667], [-3.105, 10.759, 4.668], [-3.104, 5.376, 4.673], [-1.549, 8.067, 4.668], [-1.552, 2.689, 4.675], [0.003, 5.376, 4.675], [-0.001, 0.003, 4.672], [1.553, 2.693, 4.676], [1.55, 0.9, 5.282], [-6.211, 8.968, 5.27], [-4.659, 11.657, 5.274], [-4.657, 6.276, 5.276], [-3.103, 8.963, 5.272], [-3.104, 3.583, 5.294], [-1.551, 6.273, 5.28], [3.105, 3.588, 5.297], [-0.003, 3.583, 5.294], [-6.213, 8.972, 7.148], [-3.099, 8.961, 7.15], [-4.657, 11.653, 7.154], [-4.659, 6.283, 7.157], [-1.55, 6.271, 7.161], [1.549, 0.903, 7.164], [-0.007, 3.581, 7.181], [1.553, 6.273, 7.181], [3.106, 3.588, 7.186], [-3.101, 10.752, 7.762], [-6.216, 10.764, 7.769], [-4.659, 8.082, 7.771], [-3.11, 5.385, 7.784], [-1.544, 8.063, 7.777], [-9.311, 10.75, 7.793], [-0.002, 5.372, 7.797], [1.55, 2.693, 7.804], [-1.558, 2.688, 7.834], [-3.085, 10.73, 9.629], [-6.22, 10.77, 9.639], [-3.121, 5.414, 9.652], [-4.664, 8.113, 9.643], [-1.53, 8.059, 9.65], [-9.288, 10.726, 9.666], [-0.009, 5.37, 9.671], [1.551, 2.694, 9.68], [-1.56, 2.689, 9.727], [-6.243, 8.986, 10.258], [-3.074, 8.944, 10.262], [-4.646, 11.596, 10.269], [-4.67, 6.333, 10.272], [-1.558, 6.263, 10.289], [1.557, 0.906, 10.292], [1.514, 6.303, 10.3], [3.139, 3.556, 10.307], [0.001, 3.586, 10.336], [3.252, 3.203, 12.163], [-3.3, 3.945, 12.161], [-4.498, 11.246, 12.158], [-4.877, 6.645, 12.159], [-2.935, 8.687, 12.174], [-6.432, 9.207, 12.172], [-1.51, 6.108, 12.218], [1.47, 1.027, 12.22], [0.01, 3.581, 12.26], [-4.676, 8.947, 14.126], [-0.938, 7.837, 14.16], [-8.411, 10.056, 14.159], [-1.795, 4.13, 14.246], [1.776, 3.004, 14.254], [-2.345, 10.29, 14.293], [-3.266, 6.503, 14.325], [-6.084, 11.388, 14.331], [-0.544, 1.675, 14.358], [0.523, 5.461, 14.357], [1.364, 1.124, 16.248], [-4.204, 10.834, 16.203], [-1.388, 6.007, 16.244], [2.319, 4.912, 16.269], [-5.139, 7.056, 16.203], [-0.01, 3.566, 16.439], [3.692, 2.479, 16.432], [-2.814, 8.408, 16.393], [-3.711, 4.65, 16.429], [-6.526, 9.48, 16.395], [-0.478, 1.674, 18.354], [-6.07, 11.356, 18.335], [-3.267, 6.532, 18.333], [0.458, 5.456, 18.352], [-2.339, 10.289, 18.321], [-1.87, 4.11, 18.352], [1.848, 3.022, 18.352], [-4.669, 8.946, 18.32], [-0.941, 7.878, 18.331], [-8.399, 10.013, 18.334], [-0.009, 3.563, 20.254], [3.716, 2.481, 20.253], [-2.805, 8.412, 20.243], [-3.738, 4.649, 20.251], [-6.528, 9.477, 20.243], [2.318, 4.909, 20.443], [1.388, 1.135, 20.441], [-5.134, 7.065, 20.432], [-1.406, 5.994, 20.439], [-4.201, 10.826, 20.436], [-0.478, 1.676, 22.333], [-6.061, 11.363, 22.343], [-3.274, 6.524, 22.331], [0.457, 5.449, 22.345], [-2.334, 10.293, 22.34], [-1.871, 4.104, 22.519], [1.853, 3.016, 22.528], [-4.659, 8.942, 22.526], [-0.947, 7.871, 22.527], [-8.392, 10.024, 22.529]]}, "structure_relaxed_in_r2scan": {"lattice_angstrom": [[4.659, 2.69, 0.0], [-9.318, 10.759, 0.0], [-6.319, 3.339, 39.155]], "species": ["Al", "Al", "Al", "Al", "Al", "Al", "Al", "Al", "Al", "Al", "Ti", "Ti", "Ti", "Ti", "Al", "Ti", "Al", "Al", "Al", "Al", "Al", "Al", "Al", "Al", "Al", "Al", "Al", "Al", "Al", "N", "N", "N", "N", "N", "N", "N", "N", "N", "Al", "Al", "Al", "Al", "Al", "Al", "Al", "Al", "Al", "N", "N", "N", "N", "N", "N", "N", "N", "N", "Al", "Al", "Al", "Al", "Al", "Al", "Al", "Al", "Al", "N", "N", "N", "N", "N", "N", "N", "N", "N", "Al", "Al", "Al", "Al", "Al", "Al", "Al", "Al", "Al", "N", "N", "N", "N", "N", "N", "N", "N", "N", "Al", "Al", "Al", "Al", "Al", "Al", "Al", "Al", "Al", "N", "N", "N", "N", "N", "N", "N", "N", "N", "Al", "Al", "Al", "Al", "Al", "Al", "Al", "Al", "Al", "N", "N", "N", "N", "N", "N", "N", "N", "N", "Al", "Al", "Al", "Al", "Al", "Al", "Al", "Al", "Al", "N", "N", "N", "N", "N", "N", "N", "N", "N", "Al", "Al", "Al", "Al", "Al", "Al", "Al", "Al", "Al", "N", "N", "N", "N", "N", "N", "N", "N", "N", "Al", "Al", "Al", "Al", "Al", "Al", "Al", "Al", "Al", "N", "N", "N", "N", "N", "N", "N", "N", "N", "Al", "Al", "Al", "Al", "Al", "Al", "Al", "Al", "Al", "Ti", "Ti", "Ti", "Ti", "Ti", "Al", "Al", "Al", "Al", "Al", "Al", "Al", "Al", "Al", "Al", "Ti", "Ti", "Ti", "Ti", "Ti", "Al", "Al", "Al", "Al", "Al", "Al", "Al", "Al", "Al", "Al", "Ti", "Ti", "Ti", "Ti", "Ti", "Al", "Al", "Al", "Al", "Al", "Al", "Al", "Al", "Al", "Al", "Ti", "Ti", "Ti", "Ti", "Ti"], "cartesian_positions_angstrom": [[-9.084, 10.706, -14.758], [-3.033, 10.984, -14.752], [-1.639, 8.554, -14.757], [-2.526, 4.807, -14.768], [-1.167, 2.367, -14.758], [-0.203, 6.161, -14.768], [-5.335, 9.649, -14.736], [1.177, 3.731, -14.75], [-6.729, 12.068, -14.738], [-3.947, 7.214, -14.741], [0.68, 1.809, -12.902], [-5.87, 7.752, -12.896], [-1.994, 6.617, -12.814], [1.636, 5.707, -12.826], [-7.164, 10.209, -12.749], [-4.832, 11.548, -12.736], [-4.406, 5.4, -12.734], [-0.631, 4.233, -12.739], [2.968, 3.198, -12.639], [-3.515, 9.028, -12.637], [0.012, 0.06, -10.33], [-3.048, 10.742, -10.332], [-1.559, 8.16, -10.316], [-1.479, 2.641, -10.32], [-3.126, 5.376, -10.298], [-0.014, 5.37, -10.298], [-6.242, 10.747, -10.241], [1.538, 2.682, -10.274], [-4.67, 8.059, -10.272], [-4.644, 11.664, -9.788], [-1.565, 6.311, -9.749], [1.577, 6.251, -9.747], [1.554, 0.893, -9.612], [-6.213, 8.972, -9.616], [3.103, 3.57, -9.63], [-3.121, 8.974, -9.629], [-4.651, 6.266, -9.622], [-0.005, 3.601, -9.627], [-4.653, 11.659, -7.808], [-1.56, 6.292, -7.801], [1.564, 6.263, -7.801], [1.548, 0.897, -7.736], [-6.213, 8.962, -7.739], [3.102, 3.578, -7.75], [-3.116, 8.968, -7.75], [-4.661, 6.272, -7.746], [-0.005, 3.587, -7.749], [-3.093, 5.368, -7.195], [-0.004, 5.398, -7.196], [-6.197, 10.768, -7.174], [-3.119, 10.765, -7.168], [-4.662, 13.434, -7.167], [-1.559, 2.687, -7.167], [-1.56, 8.065, -7.166], [1.545, 2.692, -7.15], [-4.661, 8.063, -7.149], [-6.205, 10.763, -5.274], [-4.66, 8.067, -5.262], [-3.113, 10.762, -5.271], [-3.1, 5.374, -5.285], [-1.555, 8.065, -5.271], [-1.558, 2.69, -5.272], [-0.002, 5.387, -5.285], [-0.002, -0.007, -5.271], [1.55, 2.691, -5.262], [1.552, 0.894, -4.679], [-6.214, 8.967, -4.679], [-4.66, 11.655, -4.669], [-4.655, 6.269, -4.681], [-3.105, 8.967, -4.676], [-3.11, 3.586, -4.68], [-1.555, 6.274, -4.68], [3.107, 3.587, -4.676], [-0.004, 3.593, -4.681], [1.553, 0.897, -2.781], [-6.212, 8.966, -2.781], [-4.659, 11.656, -2.781], [-4.659, 6.276, -2.781], [-3.106, 8.966, -2.781], [-3.106, 3.586, -2.781], [-1.553, 6.276, -2.781], [3.106, 3.586, -2.781], [0.0, 3.586, -2.781], [-6.212, 10.759, -2.193], [-4.659, 8.069, -2.193], [-3.106, 10.759, -2.193], [-3.106, 5.38, -2.193], [-1.553, 8.069, -2.193], [-1.553, 2.69, -2.193], [0.0, 5.38, -2.193], [0.0, 0.0, -2.193], [1.553, 2.69, -2.193], [-6.212, 10.759, -0.294], [-4.659, 8.069, -0.294], [-3.106, 10.759, -0.294], [-3.106, 5.38, -0.294], [-1.553, 8.069, -0.294], [-1.553, 2.69, -0.294], [0.0, 5.38, -0.294], [0.0, 0.0, -0.294], [1.553, 2.69, -0.294], [1.553, 0.897, 0.294], [-6.212, 8.966, 0.294], [-4.659, 11.656, 0.294], [-4.659, 6.276, 0.294], [-3.106, 8.966, 0.294], [-3.106, 3.586, 0.294], [-1.553, 6.276, 0.294], [3.106, 3.586, 0.294], [0.0, 3.586, 0.294], [1.553, 0.897, 2.193], [-6.212, 8.966, 2.193], [-4.659, 11.656, 2.193], [-4.659, 6.276, 2.193], [-3.106, 8.966, 2.193], [-3.106, 3.586, 2.193], [-1.553, 6.276, 2.193], [3.106, 3.586, 2.193], [0.0, 3.586, 2.193], [-6.212, 10.759, 2.781], [-4.659, 8.069, 2.781], [-3.106, 10.759, 2.781], [-3.106, 5.38, 2.781], [-1.553, 8.069, 2.781], [-1.553, 2.69, 2.781], [0.0, 5.38, 2.781], [0.0, 0.0, 2.781], [1.553, 2.69, 2.781], [-6.213, 10.763, 4.677], [-4.657, 8.07, 4.674], [-3.104, 10.759, 4.676], [-3.104, 5.376, 4.68], [-1.55, 8.066, 4.675], [-1.552, 2.688, 4.682], [0.002, 5.375, 4.683], [-0.001, 0.004, 4.68], [1.553, 2.693, 4.684], [1.551, 0.902, 5.275], [-6.21, 8.969, 5.261], [-4.657, 11.659, 5.265], [-4.657, 6.276, 5.268], [-3.101, 8.963, 5.264], [-3.103, 3.582, 5.284], [-1.55, 6.272, 5.272], [3.106, 3.589, 5.29], [-0.003, 3.582, 5.288], [-6.21, 8.972, 7.154], [-3.096, 8.957, 7.158], [-4.654, 11.656, 7.158], [-4.659, 6.282, 7.163], [-1.55, 6.271, 7.168], [1.551, 0.906, 7.173], [-0.005, 3.578, 7.192], [1.555, 6.27, 7.187], [3.11, 3.589, 7.197], [-3.099, 10.751, 7.733], [-6.212, 10.768, 7.741], [-4.659, 8.081, 7.75], [-3.111, 5.383, 7.761], [-1.54, 8.06, 7.758], [-9.307, 10.751, 7.777], [-0.002, 5.372, 7.772], [1.555, 2.697, 7.79], [-1.558, 2.689, 7.82], [-3.087, 10.73, 9.62], [-6.215, 10.771, 9.63], [-3.126, 5.408, 9.65], [-4.663, 8.113, 9.649], [-1.524, 8.055, 9.66], [-9.276, 10.725, 9.679], [-0.014, 5.367, 9.664], [1.565, 2.704, 9.695], [-1.564, 2.691, 9.745], [-6.246, 8.99, 10.211], [-3.068, 8.945, 10.219], [-4.643, 11.591, 10.238], [-4.665, 6.334, 10.248], [-1.563, 6.253, 10.25], [1.572, 0.914, 10.256], [1.5, 6.303, 10.28], [3.157, 3.561, 10.294], [0.005, 3.59, 10.301], [3.312, 3.155, 12.164], [-3.362, 3.982, 12.155], [-4.466, 11.243, 12.14], [-4.903, 6.651, 12.146], [-2.967, 8.677, 12.129], [-6.403, 9.225, 12.124], [-1.49, 6.091, 12.173], [1.456, 1.041, 12.177], [0.011, 3.594, 12.228], [-4.682, 8.94, 14.032], [-0.952, 7.806, 14.08], [-8.431, 10.099, 14.078], [-1.801, 4.138, 14.173], [1.766, 2.992, 14.184], [-2.357, 10.294, 14.214], [-3.288, 6.491, 14.276], [-6.076, 11.394, 14.277], [-0.557, 1.692, 14.332], [0.518, 5.451, 14.332], [1.358, 1.121, 16.198], [-4.207, 10.835, 16.137], [-1.401, 6.011, 16.194], [2.312, 4.914, 16.226], [-5.155, 7.056, 16.14], [-0.018, 3.569, 16.403], [3.681, 2.48, 16.387], [-2.828, 8.405, 16.344], [-3.722, 4.651, 16.386], [-6.532, 9.486, 16.344], [-0.489, 1.675, 18.304], [-6.076, 11.355, 18.28], [-3.278, 6.534, 18.28], [0.45, 5.459, 18.305], [-2.35, 10.291, 18.258], [-1.876, 4.11, 18.305], [1.838, 3.023, 18.305], [-4.678, 8.945, 18.262], [-0.951, 7.879, 18.277], [-8.407, 10.011, 18.278], [-0.018, 3.565, 20.204], [3.705, 2.482, 20.197], [-2.816, 8.415, 20.182], [-3.745, 4.648, 20.197], [-6.538, 9.477, 20.178], [2.309, 4.911, 20.408], [1.376, 1.136, 20.394], [-5.142, 7.065, 20.385], [-1.414, 5.995, 20.397], [-4.21, 10.826, 20.386], [-0.486, 1.679, 22.293], [-6.075, 11.364, 22.287], [-3.277, 6.527, 22.286], [0.445, 5.451, 22.305], [-2.344, 10.292, 22.283], [-1.884, 4.099, 22.494], [1.841, 3.029, 22.499], [-4.671, 8.942, 22.484], [-0.946, 7.875, 22.494], [-8.405, 10.02, 22.486]]}}, {"contact_face": "(001)", "contact_strains_percent": [-0.8, -5.0], "area_angstrom2": 66.8, "formula": "Al116N72Ti18", "electron_barrier_eV": 1.72, "hole_barrier_eV": 3.89, "interface_energy_J_per_m2": 1.74, "rough_electron_barrier_at_the_opposite_face_eV": 3.03, "k_mesh": [4, 4, 1], "largest_force_eV_per_angstrom": 0.015, "relaxation_settled": true, "thickest_mixed_layer_angstrom": 0.0, "contact_atoms": 62, "contact_atoms_over_3.6_angstrom_from_the_semiconductors": 45, "structure_from_the_learned_potential": {"lattice_angstrom": [[-3.106, 5.38, 0.0], [-7.765, -8.069, 0.0], [2.985, 4.051, 37.34]], "species": ["Ti", "Ti", "Ti", "Ti", "Ti", "Ti", "Al", "Al", "Al", "Al", "Al", "Al", "Al", "Al", "Al", "Al", "Al", "Al", "Al", "Al", "Al", "Al", "Al", "Al", "Al", "Al", "N", "N", "N", "N", "N", "N", "N", "N", "Al", "Al", "Al", "Al", "Al", "Al", "Al", "Al", "N", "N", "N", "N", "N", "N", "N", "N", "Al", "Al", "Al", "Al", "Al", "Al", "Al", "Al", "N", "N", "N", "N", "N", "N", "N", "N", "Al", "Al", "Al", "Al", "Al", "Al", "Al", "Al", "N", "N", "N", "N", "N", "N", "N", "N", "Al", "Al", "Al", "Al", "Al", "Al", "Al", "Al", "N", "N", "N", "N", "N", "N", "N", "N", "Al", "Al", "Al", "Al", "Al", "Al", "Al", "Al", "N", "N", "N", "N", "N", "N", "N", "N", "Al", "Al", "Al", "Al", "Al", "Al", "Al", "Al", "N", "N", "N", "N", "N", "N", "N", "N", "Al", "Al", "Al", "Al", "Al", "Al", "Al", "Al", "N", "N", "N", "N", "N", "N", "N", "N", "Al", "Al", "Al", "Al", "Al", "Al", "Al", "Al", "N", "N", "N", "N", "N", "N", "N", "N", "Al", "Al", "Al", "Al", "Al", "Al", "Al", "Al", "Ti", "Ti", "Al", "Ti", "Ti", "Al", "Ti", "Ti", "Al", "Al", "Al", "Al", "Al", "Al", "Al", "Al", "Al", "Al", "Ti", "Ti", "Ti", "Ti", "Ti", "Ti", "Al", "Al", "Al", "Al", "Al", "Al", "Al", "Al", "Al", "Al", "Al", "Al"], "cartesian_positions_angstrom": [[-2.633, -1.733, -15.05], [-5.212, -4.42, -15.044], [-2.832, 3.539, -15.046], [-5.409, 0.846, -15.04], [-7.804, -7.118, -15.013], [-8.007, -1.846, -15.013], [-2.725, 0.895, -14.935], [-5.315, -1.79, -14.929], [-7.906, -4.477, -14.918], [-4.216, 2.273, -13.006], [-6.41, -5.832, -13.0], [-6.813, -0.415, -12.986], [-3.802, -3.142, -12.967], [-1.439, 2.247, -12.924], [-1.257, -0.488, -12.898], [-9.432, -3.14, -12.887], [-4.025, -0.438, -12.864], [-6.567, -3.154, -12.84], [-3.097, 5.352, -10.279], [-6.224, 0.002, -10.278], [-3.099, -0.002, -10.275], [-4.655, 2.693, -10.275], [-4.664, -2.682, -10.271], [-6.221, -5.375, -10.262], [-7.76, -2.711, -10.258], [-9.311, -5.384, -10.236], [-9.313, -1.798, -9.665], [-4.666, 0.895, -9.674], [-3.101, -1.796, -9.666], [-4.671, -4.476, -9.665], [-1.543, 0.881, -9.659], [-6.213, -1.789, -9.658], [-3.1, 3.571, -9.644], [-7.766, -4.492, -9.63], [-4.662, 0.897, -7.756], [-9.317, -1.794, -7.748], [-3.105, -1.793, -7.752], [-4.662, -4.48, -7.75], [-1.55, 0.891, -7.746], [-6.212, -1.789, -7.748], [-3.106, 3.582, -7.74], [-7.764, -4.485, -7.732], [-3.108, -0.0, -7.182], [-6.214, 0.004, -7.18], [-10.867, -2.692, -7.175], [-4.659, -2.687, -7.179], [-6.209, -5.382, -7.174], [-7.764, -2.688, -7.175], [-4.661, 2.688, -7.177], [-1.553, 2.684, -7.172], [-7.764, -2.689, -5.263], [-6.212, 0.002, -5.267], [-4.659, 2.689, -5.266], [-6.21, -5.381, -5.263], [-4.658, -2.689, -5.266], [-3.107, -0.0, -5.268], [-9.317, -5.382, -5.262], [0.001, -0.001, -5.264], [-9.318, -1.794, -4.685], [-4.659, -4.482, -4.687], [-3.106, -1.793, -4.688], [-7.764, -4.484, -4.688], [-6.212, -1.792, -4.688], [-4.659, 0.896, -4.687], [-3.106, 3.585, -4.687], [-1.553, 0.894, -4.687], [-9.318, -1.793, -2.781], [-4.659, -4.483, -2.781], [-3.106, -1.793, -2.781], [-7.765, -4.483, -2.781], [-6.212, -1.793, -2.781], [-4.659, 0.897, -2.781], [-3.106, 3.586, -2.781], [-1.553, 0.897, -2.781], [-7.765, -2.69, -2.193], [-6.212, 0.0, -2.193], [-4.659, 2.69, -2.193], [-6.212, -5.38, -2.193], [-4.659, -2.69, -2.193], [-3.106, 0.0, -2.193], [-9.318, -5.38, -2.193], [0.0, 0.0, -2.193], [-7.765, -2.69, -0.294], [-6.212, 0.0, -0.294], [-4.659, 2.69, -0.294], [-6.212, -5.38, -0.294], [-4.659, -2.69, -0.294], [-3.106, 0.0, -0.294], [-9.318, -5.38, -0.294], [0.0, 0.0, -0.294], [-9.318, -1.793, 0.294], [-4.659, -4.483, 0.294], [-3.106, -1.793, 0.294], [-7.765, -4.483, 0.294], [-6.212, -1.793, 0.294], [-4.659, 0.897, 0.294], [-3.106, 3.586, 0.294], [-1.553, 0.897, 0.294], [-9.318, -1.793, 2.193], [-4.659, -4.483, 2.193], [-3.106, -1.793, 2.193], [-7.765, -4.483, 2.193], [-6.212, -1.793, 2.193], [-4.659, 0.897, 2.193], [-3.106, 3.586, 2.193], [-1.553, 0.897, 2.193], [-7.765, -2.69, 2.781], [-6.212, 0.0, 2.781], [-4.659, 2.69, 2.781], [-6.212, -5.38, 2.781], [-4.659, -2.69, 2.781], [-3.106, 0.0, 2.781], [-9.318, -5.38, 2.781], [0.0, 0.0, 2.781], [-7.766, -2.686, 4.672], [-6.211, 0.0, 4.671], [-4.657, 2.686, 4.67], [-6.212, -5.376, 4.672], [-4.659, -2.692, 4.672], [-3.102, -0.003, 4.67], [-9.317, -5.379, 4.671], [0.003, 0.001, 4.67], [-9.319, -1.788, 5.284], [-4.658, -4.485, 5.289], [-3.105, -1.797, 5.277], [-7.768, -4.48, 5.284], [-6.212, -1.792, 5.28], [-4.655, 0.891, 5.282], [-3.107, 3.586, 5.278], [-1.55, 0.896, 5.28], [-3.104, -1.802, 7.158], [-6.214, -1.788, 7.162], [-3.112, 3.584, 7.16], [-1.545, 0.894, 7.161], [-4.649, 0.885, 7.166], [-9.319, -1.781, 7.167], [-7.775, -4.473, 7.168], [-4.661, -4.484, 7.176], [-4.663, -2.687, 7.778], [-4.66, 2.676, 7.778], [-7.768, -2.678, 7.787], [-3.086, -0.012, 7.784], [-1.564, 2.687, 7.783], [-10.861, -2.693, 7.786], [-6.205, 0.001, 7.799], [-6.227, -5.366, 7.8], [-4.668, -2.687, 9.647], [-4.671, 2.656, 9.651], [-7.775, -2.659, 9.662], [-1.592, 2.684, 9.654], [-3.047, -0.036, 9.657], [-10.841, -2.693, 9.661], [-6.184, -0.004, 9.679], [-6.251, -5.349, 9.68], [-4.656, -4.48, 10.265], [-3.112, -1.829, 10.28], [-4.591, 0.862, 10.287], [-7.835, -4.443, 10.293], [-9.312, -1.754, 10.294], [-6.211, -1.792, 10.298], [-3.155, 3.578, 10.292], [-1.504, 0.902, 10.294], [-4.626, -4.463, 12.139], [-4.14, 0.921, 12.151], [-8.286, -4.428, 12.159], [-3.553, 3.633, 12.205], [-1.118, 0.927, 12.21], [-6.211, -1.79, 12.221], [-3.297, -1.878, 12.22], [-9.133, -1.659, 12.23], [-2.269, -0.369, 14.205], [-10.164, -3.171, 14.208], [-2.339, 2.266, 14.166], [-5.017, 2.255, 14.241], [-7.423, -5.798, 14.246], [-4.964, -0.394, 14.231], [-7.619, -0.537, 14.278], [-4.812, -3.012, 14.28], [-7.469, -3.149, 14.25], [-9.022, -1.763, 16.257], [-3.826, 3.651, 16.248], [-6.426, 0.961, 16.252], [-8.805, -4.485, 16.231], [-3.63, 0.941, 16.228], [-6.213, -1.77, 16.26], [-0.843, 0.873, 16.25], [-3.408, -1.78, 16.255], [-6.005, -4.507, 16.255], [-10.185, -3.192, 18.27], [-5.007, 2.202, 18.273], [-7.596, -0.498, 18.27], [-7.425, -5.748, 18.273], [-2.248, -0.357, 18.276], [-4.83, -3.044, 18.269], [-2.335, 2.26, 18.271], [-4.92, -0.419, 18.279], [-7.508, -3.126, 18.276], [-9.007, -1.747, 20.284], [-3.834, 3.635, 20.291], [-6.419, 0.951, 20.29], [-8.804, -4.466, 20.31], [-3.629, 0.922, 20.319], [-6.21, -1.772, 20.315], [-0.833, 0.883, 20.283], [-3.423, -1.803, 20.295], [-6.004, -4.492, 20.287]]}, "structure_relaxed_in_r2scan": {"lattice_angstrom": [[-3.106, 5.38, 0.0], [-7.765, -8.069, 0.0], [2.998, 3.937, 37.36]], "species": ["Ti", "Ti", "Ti", "Ti", "Ti", "Ti", "Al", "Al", "Al", "Al", "Al", "Al", "Al", "Al", "Al", "Al", "Al", "Al", "Al", "Al", "Al", "Al", "Al", "Al", "Al", "Al", "N", "N", "N", "N", "N", "N", "N", "N", "Al", "Al", "Al", "Al", "Al", "Al", "Al", "Al", "N", "N", "N", "N", "N", "N", "N", "N", "Al", "Al", "Al", "Al", "Al", "Al", "Al", "Al", "N", "N", "N", "N", "N", "N", "N", "N", "Al", "Al", "Al", "Al", "Al", "Al", "Al", "Al", "N", "N", "N", "N", "N", "N", "N", "N", "Al", "Al", "Al", "Al", "Al", "Al", "Al", "Al", "N", "N", "N", "N", "N", "N", "N", "N", "Al", "Al", "Al", "Al", "Al", "Al", "Al", "Al", "N", "N", "N", "N", "N", "N", "N", "N", "Al", "Al", "Al", "Al", "Al", "Al", "Al", "Al", "N", "N", "N", "N", "N", "N", "N", "N", "Al", "Al", "Al", "Al", "Al", "Al", "Al", "Al", "N", "N", "N", "N", "N", "N", "N", "N", "Al", "Al", "Al", "Al", "Al", "Al", "Al", "Al", "N", "N", "N", "N", "N", "N", "N", "N", "Al", "Al", "Al", "Al", "Al", "Al", "Al", "Al", "Ti", "Ti", "Al", "Ti", "Ti", "Al", "Ti", "Ti", "Al", "Al", "Al", "Al", "Al", "Al", "Al", "Al", "Al", "Al", "Ti", "Ti", "Ti", "Ti", "Ti", "Ti", "Al", "Al", "Al", "Al", "Al", "Al", "Al", "Al", "Al", "Al", "Al", "Al"], "cartesian_positions_angstrom": [[-2.64, -1.617, -15.055], [-5.204, -4.288, -15.051], [-2.862, 3.66, -15.065], [-5.425, 0.971, -15.054], [-7.804, -6.988, -15.032], [-8.036, -1.709, -15.02], [-2.733, 1.021, -14.929], [-5.336, -1.665, -14.914], [-7.916, -4.348, -14.902], [-4.253, 2.384, -12.984], [-6.398, -5.703, -12.981], [-6.787, -0.287, -12.963], [-3.85, -3.021, -12.963], [-1.464, 2.375, -12.895], [-1.24, -0.363, -12.913], [-9.451, -3.028, -12.893], [-3.993, -0.331, -12.86], [-6.635, -3.026, -12.806], [-3.094, 5.332, -10.295], [-6.236, -0.006, -10.299], [-3.11, -0.014, -10.292], [-4.648, 2.688, -10.301], [-4.654, -2.692, -10.296], [-6.221, -5.39, -10.297], [-7.742, -2.734, -10.27], [-9.309, -5.391, -10.266], [-9.304, -1.815, -9.68], [-4.674, 0.892, -9.684], [-3.097, -1.803, -9.671], [-4.679, -4.482, -9.669], [-1.545, 0.871, -9.675], [-6.203, -1.792, -9.662], [-3.097, 3.561, -9.647], [-7.763, -4.509, -9.636], [-4.664, 0.893, -7.779], [-9.313, -1.804, -7.772], [-3.102, -1.8, -7.773], [-4.665, -4.486, -7.771], [-1.549, 0.884, -7.771], [-6.208, -1.796, -7.765], [-3.102, 3.573, -7.759], [-7.762, -4.497, -7.752], [-3.109, -0.004, -7.178], [-6.214, -0.001, -7.174], [-10.866, -2.698, -7.171], [-4.656, -2.693, -7.17], [-6.208, -5.392, -7.165], [-7.76, -2.697, -7.169], [-4.659, 2.683, -7.169], [-1.551, 2.675, -7.162], [-7.763, -2.694, -5.274], [-6.212, -0.002, -5.277], [-4.659, 2.685, -5.274], [-6.209, -5.386, -5.272], [-4.658, -2.693, -5.275], [-3.107, -0.004, -5.278], [-9.317, -5.387, -5.27], [0.002, -0.005, -5.274], [-9.317, -1.799, -4.674], [-4.659, -4.486, -4.676], [-3.106, -1.796, -4.677], [-7.764, -4.488, -4.676], [-6.212, -1.795, -4.677], [-4.659, 0.892, -4.677], [-3.106, 3.582, -4.676], [-1.553, 0.89, -4.676], [-9.318, -1.793, -2.781], [-4.659, -4.483, -2.781], [-3.106, -1.793, -2.781], [-7.765, -4.483, -2.781], [-6.212, -1.793, -2.781], [-4.659, 0.897, -2.781], [-3.106, 3.586, -2.781], [-1.553, 0.897, -2.781], [-7.765, -2.69, -2.193], [-6.212, 0.0, -2.193], [-4.659, 2.69, -2.193], [-6.212, -5.38, -2.193], [-4.659, -2.69, -2.193], [-3.106, 0.0, -2.193], [-9.318, -5.38, -2.193], [0.0, 0.0, -2.193], [-7.765, -2.69, -0.294], [-6.212, 0.0, -0.294], [-4.659, 2.69, -0.294], [-6.212, -5.38, -0.294], [-4.659, -2.69, -0.294], [-3.106, 0.0, -0.294], [-9.318, -5.38, -0.294], [0.0, 0.0, -0.294], [-9.318, -1.793, 0.294], [-4.659, -4.483, 0.294], [-3.106, -1.793, 0.294], [-7.765, -4.483, 0.294], [-6.212, -1.793, 0.294], [-4.659, 0.897, 0.294], [-3.106, 3.586, 0.294], [-1.553, 0.897, 0.294], [-9.318, -1.793, 2.193], [-4.659, -4.483, 2.193], [-3.106, -1.793, 2.193], [-7.765, -4.483, 2.193], [-6.212, -1.793, 2.193], [-4.659, 0.897, 2.193], [-3.106, 3.586, 2.193], [-1.553, 0.897, 2.193], [-7.765, -2.69, 2.781], [-6.212, 0.0, 2.781], [-4.659, 2.69, 2.781], [-6.212, -5.38, 2.781], [-4.659, -2.69, 2.781], [-3.106, 0.0, 2.781], [-9.318, -5.38, 2.781], [0.0, 0.0, 2.781], [-7.767, -2.687, 4.677], [-6.212, 0.0, 4.677], [-4.659, 2.685, 4.677], [-6.214, -5.376, 4.677], [-4.659, -2.692, 4.678], [-3.103, -0.004, 4.676], [-9.319, -5.38, 4.676], [0.0, -0.0, 4.676], [-9.32, -1.789, 5.275], [-4.66, -4.486, 5.28], [-3.105, -1.797, 5.274], [-7.769, -4.48, 5.274], [-6.213, -1.792, 5.272], [-4.656, 0.891, 5.277], [-3.109, 3.585, 5.273], [-1.552, 0.896, 5.275], [-3.104, -1.804, 7.169], [-6.212, -1.788, 7.166], [-3.114, 3.581, 7.167], [-1.545, 0.893, 7.17], [-4.648, 0.883, 7.174], [-9.32, -1.781, 7.17], [-7.775, -4.473, 7.169], [-4.661, -4.484, 7.18], [-4.664, -2.688, 7.76], [-4.661, 2.673, 7.767], [-7.766, -2.677, 7.76], [-3.086, -0.012, 7.772], [-1.562, 2.689, 7.763], [-10.86, -2.695, 7.765], [-6.206, 0.002, 7.78], [-6.228, -5.366, 7.776], [-4.673, -2.689, 9.654], [-4.675, 2.648, 9.665], [-7.776, -2.657, 9.652], [-1.588, 2.686, 9.653], [-3.049, -0.04, 9.672], [-10.84, -2.696, 9.661], [-6.194, -0.006, 9.681], [-6.254, -5.352, 9.677], [-4.666, -4.482, 10.232], [-3.118, -1.834, 10.249], [-4.601, 0.848, 10.269], [-7.831, -4.438, 10.26], [-9.309, -1.758, 10.254], [-6.216, -1.795, 10.264], [-3.155, 3.574, 10.262], [-1.5, 0.904, 10.262], [-4.668, -4.464, 12.116], [-4.155, 0.915, 12.138], [-8.264, -4.431, 12.135], [-3.509, 3.638, 12.177], [-1.148, 0.914, 12.179], [-6.218, -1.789, 12.185], [-3.251, -1.871, 12.177], [-9.168, -1.69, 12.182], [-2.276, -0.352, 14.164], [-10.174, -3.168, 14.172], [-2.328, 2.276, 14.15], [-5.001, 2.277, 14.191], [-7.412, -5.798, 14.189], [-4.969, -0.368, 14.233], [-7.624, -0.551, 14.22], [-4.793, -2.975, 14.221], [-7.461, -3.16, 14.233], [-9.023, -1.753, 16.253], [-3.83, 3.663, 16.247], [-6.426, 0.978, 16.233], [-8.798, -4.478, 16.238], [-3.628, 0.954, 16.242], [-6.212, -1.761, 16.263], [-0.836, 0.878, 16.244], [-3.402, -1.768, 16.253], [-5.995, -4.499, 16.231], [-10.177, -3.189, 18.296], [-5.003, 2.205, 18.304], [-7.591, -0.494, 18.29], [-7.422, -5.733, 18.291], [-2.251, -0.339, 18.308], [-4.829, -3.025, 18.288], [-2.331, 2.27, 18.291], [-4.917, -0.407, 18.293], [-7.506, -3.116, 18.286], [-9.011, -1.729, 20.298], [-3.835, 3.654, 20.31], [-6.422, 0.973, 20.31], [-8.802, -4.459, 20.332], [-3.625, 0.934, 20.349], [-6.209, -1.76, 20.335], [-0.825, 0.888, 20.302], [-3.415, -1.797, 20.315], [-6.002, -4.49, 20.302]]}}], "notes_on_the_results": {"notes": ["the search could add or remove atoms at the chemical potentials given, as if from a reservoir, and the interface energy includes what that gained; had the two crystals been their only source, with pure elements left over, the same cells would give 2.01 J/m², or less if those elements reacted in turn"]}, "run_times": ["structure search with the learned potential PET-MAD, 3 runs (204 to 241 atoms): 932 to 1,295 s each on 16 vCPUs (AMD EPYC).", "r²SCAN relaxation in our DFT code, 2 runs (206 to 241 atoms): 365 to 747 s each on 16 vCPUs (Intel Xeon).", "r²SCAN single point in our DFT code (241 atoms): 2,096 s on 16 vCPUs (Intel Xeon).", "r²SCAN single point in our DFT code (206 atoms): 183 s on 16 vCPUs (Intel Xeon)."]}